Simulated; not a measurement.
{"formula": "SrPdO3", "space_group": "C222_1", "property": "band gap", "method": {"name": "HSE06, without phonons or spin–orbit coupling, but for the values that name the coupling", "program": "dft", "known_error": "We have no test on such crystals, and in our tests on nine compounds of Pd, Pt or Ir without moments, none an oxide, fluoride or chloride, HSE06 missed the measured gap by 0.3 eV on average, either way."}, "notes": ["HSE06's band edges were sought on its k-mesh, at points where the ground state's bands lie at or near their edges, and where its own levels pointed to a narrower gap. So a place that symmetry doesn't fix is usually taken from those bands, and is only rough.", "Coordinates of k are in the reciprocal axes of the conventional cell."], "values": {"band_gap_eV": 2.49, "gap_type": "indirect", "valence_top_at": "near k = (0.4, 0.4, 0)", "conduction_bottom_at": "near k = (0.55, 0, 0)", "least_direct_gap_eV": 2.57, "least_direct_gap_at": "near k = (0.55, 0, 0)", "band_gap_with_spin_orbit_eV": 2.47}, "structure": {"cell": {"a": 5.618, "b": 9.563, "c": 9.664}, "sites": [["Sr", "4a", 0.0454, 0, 0], ["Sr", "4b", 0, 0.3502, 0.25], ["Pd", "8c", 0.0387, 0.3295, 0.8871], ["O", "4a", 0.6129, 0, 0], ["O", "4b", 0, 0.828, 0.25], ["O", "8c", 0.1458, 0.2455, 0.4593], ["O", "8c", 0.2271, 0.4072, 0.7217]], "relaxed_in": "r²SCAN", "starting_structure": "a calculated one from the Open Quantum Materials Database"}, "ground_state": {"method": "r²SCAN", "program": "dft", "energy_above_hull_meV_per_atom": 9, "band_gap_eV": 1.19, "magnetic_order": "none"}, "notes_on_the_results": {"notes": ["The gap with spin–orbit coupling is HSE06's, less the 0.02 eV that the coupling takes from the gap in r²SCAN on this structure."]}, "run_times": {"this_property": ["HSE06 single point with band energies (20 atoms, 75 k-points, bands at 7 k-points): 75 s on 16 vCPUs (AMD EPYC).", "r²SCAN+SOC single point with band energies (20 atoms, 32 k-points, with a search for the band edges over many further k-points): 59 s on 16 vCPUs (AMD EPYC).", "Together these used 36 vCPU-minutes.", "Of these, the runs added for a study of the band edges with spin–orbit coupling (methods run: r²SCAN+SOC) used 16 vCPU-minutes.", "A calculation may also rest on runs that weren't added for it."]}}